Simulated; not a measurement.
{"formula": "SrSc2(SeO3)4", "space_group": "P-1", "property": "point defect", "of": {"defect": "Mg on Sc's site", "site": ["Sc", "1b", 0, 0, 0.5]}, "method": {"name": "HSE06 supercell at one k-point, with the atoms held where r²SCAN left them after a search in PBEsol, and corrected for its size", "program": "VASP 6.6.1, with our DFT code for the band gap and the permittivities, and pydefect 0.10.1 for the correction"}, "notes": ["Charges from +1 to −1 were calculated, in a supercell of 76 atoms whose images lie 10.6 Å apart. There, at one mean-value k-point, away from Γ, VASP relaxed eleven defect structures with PBEsol, and then, with r²SCAN, the best at each charge that the defect held. A relaxation stops, often at its first step in the second functional, once it is predicted to gain under 4 meV more in the first or 8 meV in the second, and that gain is counted. One that runs out of steps may have up to 50 meV left. The size correction (after Kumagai and Oba) uses a static permittivity of 9 to 46 by axis. Of two sites it is on the one that is lowest at a charge of −1, by 0.08 eV in PBEsol. Its other charges were started only there, and on another site its levels may differ.", "This Mg has no valence electron left to give once the defect's charge is −1, so at +1 the further holes are on the host's atoms. Only the nearest neighbours are listed, so longer bonds may be left out.", "The remaining notes are on the crystal's structure and ground state.", "The gap in r²SCAN is typically 20 to 30% too narrow, by our tests."], "caution": "Some of these results are doubtful; see the notes after them.", "structure": {"cell": {"a": 5.323, "b": 7.026, "c": 7.769, "alpha": 85.86, "beta": 89.14, "gamma": 84.6}, "sites": [["Sr", "1a", 0, 0, 0], ["Sc", "1b", 0, 0, 0.5], ["Sc", "1e", 0.5, 0.5, 0], ["Se", "2i", 0.0111, 0.5472, 0.7337], ["Se", "2i", 0.478, 0.1924, 0.6921], ["O", "2i", 0.023, 0.7098, 0.5642], ["O", "2i", 0.1489, 0.6528, 0.8983], ["O", "2i", 0.2365, 0.9385, 0.2835], ["O", "2i", 0.2837, 0.0168, 0.6795], ["O", "2i", 0.3016, 0.4285, 0.2198], ["O", "2i", 0.4161, 0.2388, 0.9029]], "relaxed_in": "r²SCAN", "starting_structure": "a guess, made by putting other elements into another crystal's structure, and relaxing or resizing it with learned potentials"}, "values": {"host_band_gap_eV": 5.63, "stable_charges": null, "transition_levels": [{"charges": "+1/-1", "above_valence_band_eV": null, "below_conduction_band_eV": null}]}, "ground_state": {"method": "r²SCAN", "program": "our DFT code", "energy_above_hull_meV_per_atom": 2, "magnetic_order": "none"}, "notes_on_the_results": {"notes": ["VASP then ran HSE06 on three of the defect's structures and on the perfect cell, with the atoms held. Those are the states that were stable in r²SCAN or might become so, and the hybrid hasn't tested any other charge. The valence-band top is the perfect cell's highest level, moved by r²SCAN's step from its k-point to the true top, and the gap of 5.6 eV is HSE06's by our DFT code.", "The study in r²SCAN has these doubts. A hole traps itself beside it by 0.86 eV, and in the perfect crystal by 0.83 eV, so the defect hardly binds it, and the energy and levels at a charge of 0 aren't counted. The hybrid ran only on its structures, so a level beside a charge of 0 isn't settled here either.", "As the Fermi level rises through the gap, the defect's charge seems to go from +1 to −1. (+1/−1) isn't settled: at a charge of 0, the study in r²SCAN, with self-interaction taken out, traps its hole, and the hybrid binds it less than that study does, and by under 0.6 eV if at all, on a structure from that study. Whatever that state's energy, the charges +1 and −1 cross 0.36 eV above the valence-band top and 5.27 eV below the conduction-band bottom, so the acceptor level is at least that deep. The charge of +1 may not be stable at all, since the state at a charge of 0 may lie lower.", "Counting from the valence-band top, the study from r²SCAN's energies, in the same gap, has (0/−1) at 0.86 eV. That study's energy at a charge of 0 isn't plain r²SCAN's, whose self-interaction tends to spread a carrier. The trapped hole's energy is taken from its orbital, as calculated in the same structure without that carrier. Not all of that study's levels are settled.", "At a charge of −1, it has 6 O at 2.04 to 2.13 Å, where Sc had 6 O at 2.06 to 2.13 Å. At a charge of +1, it has 5 O at 1.93 to 2.09 Å, where Sc had 6 O at 2.06 to 2.13 Å (of which 1 O is now 2.75 Å away), and lies 0.3 Å off the site, and one O atom has moved 1.6 Å off its site, and two O have formed a bond of 1.47 Å.", "At a charge of +1, HSE06 leaves a force of 1.3 eV/Å, net of any in the perfect cell, on an atom, so that state might gain up to some tenths of an eV by relaxing. With self-interaction taken out, the study in r²SCAN traps a hole 0.86 eV from the valence-band top, at a charge of 0. Methods can differ by half an eV or more on such a carrier, even on one structure.", "These further numbers aren't settled. A state at a charge of 0 isn't counted, since a carrier is bound less than in r²SCAN with its self-interaction taken out. If it is counted, then by HSE06's own states, at +1, 0 and −1, the metastable (0/−1) lies 0.11 eV above the valence-band top.", "No starting structure put a second hole into the first one's distortion, so a state with two may lie lower than any here, which would deepen its level or add one.", "HSE06 often makes so wide a gap too narrow, by a few tenths of an eV or, in the widest, by over 2 eV, so levels may lie further from one edge or both than is given, and one just inside the true gap may be missed."], "on_the_method": {"known_error": "Only two deep acceptors' levels were checked, which were 0.06 and 0.13 eV deeper than measured."}}, "run_times": {"this_property": ["Our DFT code, r²SCAN single point (19 atoms, 36 k-points): 10 s on 4 vCPUs (Intel Xeon).", "Our DFT code, HSE06 single point with band energies (19 atoms, 24 k-points, bands at 4 k-points): 1.9 min on 16 vCPUs (AMD EPYC).", "Our DFT code, r²SCAN single point with band energies (19 atoms, 64 k-points, bands at 4 k-points): 9 s on 16 vCPUs (AMD EPYC).", "Our DFT code, r²SCAN DFPT Γ-point phonons, permittivity and Born charges with their ground state (19 atoms, 36 k-points, further k-points of its own for the field's response): 46 s on 16 vCPUs (AMD EPYC).", "pydefect, finite-size charge corrections, 21 runs: 2 to 5 s each on 4 vCPUs (AMD EPYC), summing to 77 s.", "Its runs, timed or not, include those on the perfect crystal, and the semilocal search for the defect's structures."]}}